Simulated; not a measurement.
{"formula": "Lu3C2H", "space_group": "Immm", "property": "optical response and colour of a metal", "method": {"name": "r²SCAN", "program": "dft", "known_error": "In our tests on 21 metals, its reflectance near 633 nm missed the measured one by 4 percentage points in the median, but by 19 to 28 in copper, TiN and AuAl₂, and in an earlier test by 38 in VN."}, "notes": ["The spectrum is that of independent particles, without local fields or spin–orbit coupling. The free electrons' damping isn't calculated, but taken as 0.1 eV. The transitions between bands are smeared by 0.1 eV, and their lifetimes, which would smooth peaks and dips, are left out.", "A reflectance is a flat surface's at normal incidence, and the colour is that of its mirror reflection in daylight. They and ε are means over polarisations. The film is free-standing and has that mean ε, and the sunlight is AM1.5G. The sphere is far smaller than the wavelength, and a value for a range is a mean over photon energy. The dip is the lowest clear local minimum from 390 to 750 nm, and its place is only rough."], "caution": "Some of these results are doubtful; see the notes after them.", "values": {"unscreened_plasma_energy_of_free_electrons_eV": null, "polarisation_of_plasmon_and_onset": "none, as they are those of the mean ε", "lowest_plasmon_eV": null, "interband_onset_eV": null, "reflectance_percent": {"450 nm": 33, "550 nm": 34, "633 nm": 34, "650 nm": 34}, "permittivity_at_633_nm": {"ε1": 8.9, "ε2": 8.6}, "dip_in_reflectance": {"wavelength_nm": 470, "reflectance_percent": 32}, "interband_ε2": {"0.5 eV": 13, "0.75 eV": 9.5, "1 eV": 8.9, "1.25 eV": 8.9, "1.5 eV": 8.9, "2 eV": 8.7, "3 eV": 8.9, "5 eV": 5.3}, "colour_CIELAB": {"L*": 65, "a*": 1, "b*": 1, "C*": 1}, "sunlight_absorbed_by_an_opaque_piece_percent": 64, "daylight_through_a_10_nm_film_percent": 43, "width_of_hyperbolic_range_eV": 0.0, "absorption_of_a_small_sphere_in_water_um2_per_um3": {"400 to 700 nm": 12, "700 to 1350 nm": 4.8}, "mean_interband_ε2_from_800_to_2500_nm": 9.4}, "structure": {"cell": {"a": 3.493, "b": 4.848, "c": 10.539}, "sites": [["Lu", "2a", 0, 0, 0], ["Lu", "4i", 0, 0, 0.3142], ["C", "4j", 0.5, 0, 0.1617], ["H", "2d", 0.5, 0, 0.5]], "relaxed_in": "r²SCAN", "starting_structure": "a guess, made by putting other elements into another crystal's structure, and relaxing or resizing it with learned potentials"}, "ground_state": {"method": "r²SCAN", "program": "dft", "energy_above_hull_meV_per_atom": 0, "magnetic_order": "none"}, "notes_on_the_results": {"notes": ["In this method it is a semimetal, whose few free carriers depend on how the Fermi level is smeared. Their plasma energy comes out about 0.5 eV (0.6 along a, 0.3 along b and 0.4 along c), which is too rough to count as a value, and the plasmon gets none either.", "Up to 8 eV, the mean ε₂ of the transitions between bands has local peaks of 9.9 at 3.8 eV, 6.0 at 6.0 eV and 6.5 at 7.6 eV. It is already over 1 at 0.3 eV, the lowest energy that is looked at, so no onset is given.", "At 633 nm, depending on the polarisation, it reflects 31% along a, 40% along b and 32% along c, a contrast of 9 points.", "Between 0.5 and 5 eV, a small sphere of it in water absorbs with its most prominent peak at 4.44 eV, where its cross-section for each volume is 50 μm² per μm³ and ε is 0.57 + 5.6i for the polarisation that absorbs most. The sphere's plasmon needs ε₁ near −3.5 and a small ε₂.", "From 7.72 eV to 8 eV, the highest that is looked at, ε₁ is negative for one polarisation and positive for another. But to count as hyperbolic it has to be larger in size than ε₂ in both, and no such range is 0.05 eV wide. Within that stretch it comes nearest at 7.80 eV, where ε is 1.5 + 4.6i along a, −0.46 + 7.2i along b and 1.0 + 5.0i along c.", "The remaining notes are on the crystal's structure and ground state.", "The ground state's bands, in r²SCAN, touch or overlap only slightly, and that functional can close a real gap."]}, "run_times": {"this_property": ["r²SCAN single point with independent-particle optics (6 atoms, 648 k-points, 324-point k-mesh for the optics, 85 bands, k·p interpolation between the k-points): 59 s on 4 vCPUs (Intel Xeon)."]}}